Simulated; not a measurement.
{"formula": "Sr4Nb2O9", "space_group": "P6_3/m", "property": "spin–orbit splittings at the band edges", "method": {"name": "r²SCAN with spin–orbit coupling", "program": "dft", "known_error": "In our tests on 11 semiconductors with no atom heavier than tellurium, r²SCAN's split-off energies were typically 5% under the measured ones (in Carrier and Wei, arXiv:cond-mat/0403409), while its gaps are usually too narrow, and its spin splittings have had only one test against measurement (Sakano et al., arXiv:1205.3005)."}, "notes": ["The bands, and so the gap, were made self-consistent with spin–orbit coupling, with no atom moved.", "The crystal has an inversion, which with time reversal keeps every level twofold, so no band's spins are split.", "The remaining notes are on the crystal's structure and ground state.", "In a wide-gap oxide of Ti, V, Nb, Ta, Mo or W, the gap in r²SCAN is typically 0 to 15% below the measured edge of absorption, by our tests."], "values": {"r²SCAN_gap_without_the_coupling_eV": 4.34, "r²SCAN_gap_with_the_coupling_eV": 4.34, "valence_top_at": "M", "conduction_bottom_at": "Γ", "valence_spin_splitting_meV": 0, "valence_spin_splitting_coefficient_α_eV_Å": 0, "conduction_spin_splitting_meV": 0, "conduction_spin_splitting_coefficient_α_eV_Å": 0}, "structure": {"cell": {"a": 5.884, "c": 15.692}, "sites": [["Sr", "2a", 0, 0, 0.25], ["Sr", "2b", 0, 0, 0], ["Sr", "4f", "1/3", "2/3", 0.139], ["Nb", "4f", "1/3", "2/3", 0.6542], ["O", "6h", 0.448, 0.0375, 0.25], ["O", "12i", 0.0826, 0.3502, 0.6031]], "relaxed_in": "r²SCAN", "starting_structure": "a calculated one from the Alexandria database"}, "ground_state": {"method": "r²SCAN", "program": "dft", "energy_above_hull_meV_per_atom": 0, "magnetic_order": "none"}, "notes_on_the_results": {"notes": ["Without the coupling, neither edge is a threefold level that lies clear of the other bands, so no split-off energy is given."]}, "run_times": {"this_property": ["r²SCAN+SOC single point with band energies (30 atoms, 32 k-points, with a search for the band edges over many further k-points): 23 s on 16 vCPUs (AMD EPYC)."]}}